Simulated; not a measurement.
{"formula": "YPd14In", "space_group": "P4/mmm", "property": "plasma frequency and Fermi velocity", "method": {"name": "r²SCAN", "program": "The DFT code and BoltzTraP2 26.3.1", "known_error": "In our tests on 28 metals, its plasma frequencies missed the measured ones by 13% in the median and were mostly too high, most of all in the magnets Fe and FeSn, at 1.7 and 2.6 times the measured."}, "notes": ["BoltzTraP2 interpolated the bands from 3600 irreducible k-points. The sums over the Fermi surface are at 300 K, without spin–orbit coupling. The plasma frequency is Drude's, unscreened. All electrons are taken to have one mean free path λ, which isn't calculated. Correlations that make electrons heavier are left out."], "structure": {"cell": {"a": 5.634, "c": 7.935}, "sites": [["Y", "1a", 0, 0, 0], ["Pd", "1b", 0, 0, 0.5], ["Pd", "1d", 0.5, 0.5, 0.5], ["Pd", "2e", 0, 0.5, 0.5], ["Pd", "2f", 0, 0.5, 0], ["Pd", "8r", 0.2515, 0.2515, 0.2557], ["In", "1c", 0.5, 0.5, 0]], "relaxed_in": "r²SCAN", "starting_structure": "a calculated one from the Alexandria database"}, "values": {"plasma_frequency_eV": 3.78, "rms_fermi_velocity_1e5_m_per_s": 3.11, "resistivity_times_mean_free_path_1e-16_ohm_m2": 12.5, "lowest_plasma_frequency_eV": 3.32, "highest_plasma_frequency_eV": 4.0, "resistivity_times_mean_free_path_along_best_axis_1e-16_ohm_m2": 11.4, "resistivity_times_mean_free_path_along_worst_axis_1e-16_ohm_m2": 15.6}, "ground_state": {"method": "r²SCAN", "program": "dft", "energy_above_hull_meV_per_atom": 20, "magnetic_order": "none"}, "notes_on_the_results": {"notes": ["The plasma frequency is 4.00 eV in the ab plane and 3.32 along c, with a root mean square of 3.78. On their own k-mesh, these sums have 0.89 states per eV and atom at the Fermi level.", "The resistivity times λ is 11.4 × 10⁻¹⁶ Ω m² in the ab plane and 15.6 along c, with a harmonic mean of 12.5."]}, "run_times": {"this_property": ["r²SCAN single point with band energies, 19 runs (16 atoms, 245 k-points): from 15 s (bands at 40 k-points) to 56 s (bands at 320 k-points) on 16 vCPUs, summing to 11 min.", "BoltzTraP2, band interpolation and Boltzmann transport, 5 runs (16 atoms, 16 bands): from 5 s (40 irreducible k-points) to 20 s (1,326 irreducible k-points) on 4 vCPUs (AMD EPYC), summing to 51 s.", "BoltzTraP2, band interpolation and Boltzmann transport (16 atoms, 16 bands, 3,600 irreducible k-points): 73 s on 32 vCPUs (AMD EPYC).", "Together these used 3.6 vCPU-hours."]}}